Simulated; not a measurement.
{"formula": "Mn3Co3Si2", "space_group": "R3m", "property": "Bader charges", "method": {"name": "r²SCAN, with Bader's analysis of the density", "program": "our DFT code", "known_error": "In our tests on over 100 crystals, our DFT code's and VASP's mean charges of an element differed by 0.01 e in the median, and by about 0.3 e at most, in perchlorates, where our DFT code's match a calculation with all the electrons."}, "notes": ["Sites are numbered by element in the order of the structure's list, and are given only where an element's atoms differ by 0.05 e or more.", "A Bader charge is not an oxidation state: in a salt it's usually smaller, and in an alloy it also counts how the atoms share the space.", "Our own script averages the atoms' charges, and gives any maximum of the density on a bond between two like atoms of a non-metal or metalloid to those atoms.", "Electrons between the atoms, as in an electride, count as an atom's unless the density has a maximum there.", "The remaining notes are on the crystal's structure and ground state.", "r²SCAN puts the magnetic metals Cr, Fe and Co too low in energy beside many of their compounds, so one that has been made can seem unstable, most of all where that element is among its competing phases.", "r²SCAN can give a metal moments that are too large, or that the real one lacks, and can choose the wrong order.", "r²SCAN's large moments on Mn made several metals' volumes over 5% too large in our tests."], "structure": {"cell": {"a": 3.99, "c": 19.508}, "sites": [["Mn", "3a", 0, 0, 0], ["Mn", "3a", 0, 0, 0.1271], ["Mn", "3a", 0, 0, 0.5027], ["Co", "3a", 0, 0, 0.3778], ["Co", "3a", 0, 0, 0.6255], ["Co", "3a", 0, 0, 0.8748], ["Si", "3a", 0, 0, 0.254], ["Si", "3a", 0, 0, 0.748]], "relaxed_in": "r²SCAN", "starting_structure": "a guess, made by putting other elements into another crystal's structure, and relaxing or resizing it with learned potentials"}, "values": {"mean_charges_e": {"Mn": 0.41, "Co": -0.36, "Si": -0.07}, "charges_of_unlike_sites_e": {"Mn1": 0.61, "Mn2": 0.09, "Mn3": 0.51, "Co1": -0.37, "Co2": -0.39, "Co3": -0.32, "Si1": 0.0, "Si2": -0.14}, "mean_basin_volumes_Å3": {"Mn": 10.2, "Co": 11.4, "Si": 12.4}}, "ground_state": {"method": "r²SCAN", "program": "our DFT code", "energy_above_hull_meV_per_atom": 23, "magnetic_order": "ferrimagnetic"}, "run_times": {"this_property": ["Our DFT code, r²SCAN single point with Bader charges (8 atoms, 1,323 k-points, spin-polarised): 40 s on 16 vCPUs (AMD EPYC)."]}}